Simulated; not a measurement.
{"formula": "SmRhGe", "space_group": "Pnma", "property": "Bader charges", "method": {"name": "r²SCAN, with Bader's analysis of the density", "program": "our DFT code", "known_error": "In our tests on ten compounds of lanthanides with 4f in the core, our DFT code's charge on the lanthanide was 0.03 to 0.08 e higher than VASP's, and no other element's differed by more."}, "notes": ["A Bader charge is not an oxidation state: in a salt it's usually smaller, and in an alloy it also counts how the atoms share the space.", "Our own script averages the atoms' charges, and gives any maximum of the density on a bond between two like atoms of a non-metal or metalloid to those atoms.", "Electrons between the atoms, as in an electride, count as an atom's unless the density has a maximum there.", "The remaining notes are on the crystal's structure and ground state.", "Sm is calculated as trivalent, with its 4f electrons held in the core, so their moment and levels are left out. Its PAW file is pslibrary's, regenerated with an added f projector that was set by agreement with VASP."], "structure": {"cell": {"a": 7.098, "b": 4.382, "c": 7.491}, "sites": [["Sm", "4c", 0.0058, 0.25, 0.1929], ["Rh", "4c", 0.3472, 0.25, 0.9293], ["Ge", "4c", 0.2041, 0.25, 0.6023]], "relaxed_in": "r²SCAN", "starting_structure": "a calculated one from the Materials Project"}, "values": {"mean_charges_e": {"Sm": 1.5, "Rh": -0.99, "Ge": -0.51}, "mean_basin_volumes_Å3": {"Sm": 18.1, "Rh": 21.0, "Ge": 19.1}}, "ground_state": {"method": "r²SCAN", "program": "our DFT code", "energy_above_hull_meV_per_atom": 0, "magnetic_order_without_4f_moments": "none"}, "run_times": {"this_property": ["Our DFT code, r²SCAN single point with Bader charges (12 atoms, 400 k-points): 23 s on 16 vCPUs (AMD EPYC)."]}}